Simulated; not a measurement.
{"formula": "Cs2CrI4", "space_group": "I4/mmm", "property": "magnetic ground state among collinear orders", "method": {"name": "r²SCAN+U+rVV10 (U = 1 eV on Cr)", "program": "dft", "known_error": "On oxides and halides with a U in our tests, it told rightly whether a magnet has a net moment or is an antiferromagnet in 158 of 184, missed measured ordered moments by 0.3 μB on average, and gave an order to 10 of 11 that really have none. Its competing phases and elements may have used any of our builds. Put on one zero, their energies agreed within 0.13 meV per atom in nine of ten, but about one magnetic run in fifty ended in another state."}, "notes": ["The moments are spins alone, and a site's is that within a sphere whose radius is about 0.4 of its atom's shortest bond.", "A label such as I1 counts that element's sites, in the structure's order.", "The values with spin–orbit coupling rest on a further run, with no atom moved and the spins started along c. All the others leave it out.", "The polarisation is averaged over about 0.1 eV."], "caution": "Some of these results are doubtful; see the notes after them.", "structure": {"cell": {"a": 5.771, "c": 18.418}, "sites": [["Cs", "4e", 0, 0, 0.3601], ["Cr", "2a", 0, 0, 0], ["I", "4c", 0, 0.5, 0], ["I", "4e", 0, 0, 0.1537]], "relaxed_in": "r²SCAN+U+rVV10 (U = 1 eV on Cr)", "starting_structure": "a calculated one from the Alexandria database"}, "values": {"magnetic_order": "ferromagnetic", "kind_of_order_is_decided_in_this_method": false, "net_moment_μB_per_formula_unit": 4.0, "magnetisation_T": 0.15, "site_moments_μB": {"Cr": 3.84, "I1": -0.04, "I2": -0.04}, "spin_polarisation_at_fermi_level_percent": 100, "whole_band_gap_of_the_insulating_spin_eV": 4.09, "with_spin_orbit": {"sizes_of_spin_moments_μB": {"Cr": 3.84}, "net_spin_moment_μB_per_formula_unit": 4.01}, "without_it_on_the_same_k_points": {"sizes_of_spin_moments_μB": {"Cr": 3.83}, "net_spin_moment_μB_per_formula_unit": 4.0}, "list_of_orders": [{"order": "spins opposed in none of the Cr–Cr pairs at 5.77 Å and all at 10.07 Å", "energy_meV_per_magnetic_atom": 0.0}, {"order": "parallel spins", "energy_meV_per_magnetic_atom": 0}, {"order": "spins opposed in none of the Cr–Cr pairs at 5.77 Å and half at 10.07 Å", "energy_meV_per_magnetic_atom": 0.8}, {"order": "spins opposed in 1/4 of the Cr–Cr pairs at 5.77 Å and 1/4 at 10.07 Å", "energy_meV_per_magnetic_atom": 45}, {"order": "spins opposed in all of the Cr–Cr pairs at 5.77 Å and half at 10.07 Å", "energy_meV_per_magnetic_atom": 173}]}, "ground_state": {"method": "r²SCAN+U+rVV10", "program": "dft", "energy_above_hull_meV_per_atom": 16}, "notes_on_the_results": {"notes": ["By their coarse meshes of k-points, the list's energies can be several meV off.", "The magnetic order is undecided, since the lowest states are too close to rank with confidence. One of them has opposed spins and no net moment, and the values are for another. The pairs that I bridges at over 140° are Cr–I–Cr at 5.77 Å (180°).", "This is the lowest state found from six collinear starts. The list's distances and energies, per Cr, are from rougher runs with fewer k-points, on the structure relaxed from parallel spins. With the full k-points, and relaxed only where that promised a gain, the best other state lies 0.1 meV per Cr higher. The list leaves out further states, from +143 up.", "The Cr ions lie on a symmetry axis and, by a rough count from the net moment, may have their d level partly filled, and no run started from a Jahn–Teller distortion that alternates from ion to ion. So r²SCAN+U+rVV10 could have missed a gap that needs such a distortion, or an order of the orbitals or charges.", "The electrons with a U may settle in several states, and this is the lowest that a search found in this cell.", "It is a half-metal, with its gap in the minority spin.", "The crystal comes out as a metal with its U, which suits insulators: a U favours moments, and an order of charges or orbitals that would open a gap can be missed."]}}